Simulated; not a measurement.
{"formula": "Y4RhAl12", "space_group": "Im-3m", "property": "plasma frequency and Fermi velocity", "method": {"name": "r²SCAN", "program": "The DFT code and BoltzTraP2 26.3.1", "known_error": "In our tests on 28 metals, its plasma frequencies missed the measured ones by 13% in the median and were mostly too high, most of all in the magnets Fe and FeSn, at 1.7 and 2.6 times the measured."}, "notes": ["BoltzTraP2 interpolated the bands from 195 irreducible k-points. The sums over the Fermi surface are at 300 K, without spin–orbit coupling. The plasma frequency is Drude's, unscreened. All electrons are taken to have one mean free path λ, which isn't calculated. Correlations that make electrons heavier are left out."], "values": {"plasma_frequency_eV": 3.47, "rms_fermi_velocity_1e5_m_per_s": 6.06, "resistivity_times_mean_free_path_1e-16_ohm_m2": 25.9}, "structure": {"cell": {"a": 8.605}, "sites": [["Y", "8c", 0.25, 0.25, 0.25], ["Rh", "2a", 0, 0, 0], ["Al", "12d", 0.25, 0, 0.5], ["Al", "12e", 0.2862, 0, 0]], "relaxed_in": "r²SCAN", "starting_structure": "a calculated one from the Alexandria database"}, "ground_state": {"method": "r²SCAN", "program": "dft", "energy_above_hull_meV_per_atom": 21, "magnetic_order": "none"}, "notes_on_the_results": {"notes": ["On their own k-mesh, these sums have 0.23 states per eV and atom at the Fermi level."]}, "run_times": {"this_property": ["r²SCAN single point with band energies (17 atoms, 6×6×6 k-mesh, bands at 20 k-points): 12 s on 4 vCPUs (AMD EPYC).", "r²SCAN single point with band energies, 6 runs (17 atoms, 6×6×6 k-mesh): from 6 s (bands at 35 k-points) to 18 s (bands at 320 k-points) on 16 vCPUs (AMD EPYC), summing to 76 s.", "BoltzTraP2, band interpolation and Boltzmann transport, 4 runs (17 atoms): from 3 s (5 bands, 20 irreducible k-points) to 8 s (6 bands, 195 irreducible k-points) on 4 vCPUs (AMD EPYC), summing to 20 s.", "Together these used 22 vCPU-minutes."]}}